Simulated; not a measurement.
{"formula": "BiScO3", "space_group": "R3c", "property": "surface energy and band edges", "of": {"face": "(1 1 -2 0)", "termination": "O, with O at 0.22 Å and O at 0.88 Å beneath it as cut"}, "method": {"name": "r²SCAN on a slab, with HSE06 for the band edges that are marked so", "program": "dft", "known_error": "In our tests on ten faces, ionisation energies were on average 0.4 eV off in HSE06 and 0.8 in r²SCAN, and up to 1.1 and 1.7 too low (MgO), and seven faces' affinities 0.3 and 0.4 eV off on average, and up to 0.9 and 1.2; the surface energy is untested."}, "notes": ["Those differ slightly, which adds to the error of any difference between the runs, and can by itself fail a check.", "The band edges are the crystal's own, and leave out the face's states in the gap.", "The cut breaks 8.3 Bi–O (2.26 to 2.56 Å) and 8.3 Sc–O (2.05 to 2.19 Å) bonds per nm², for the two new faces together.", "The slab is bare and stoichiometric. A learned potential (PET-OMat) chose its cut and starting positions, from which r²SCAN relaxed it, with its middle held. A reconstruction may have been missed.", "The remaining notes are on the crystal's structure and ground state.", "With spin–orbit coupling a gap in r²SCAN is usually too narrow, so it needn't be nearer the real one than the gap without."], "caution": "Some of these results are doubtful; see the notes after them.", "structure": {"cell": {"a": 5.756, "c": 14.423}, "sites": [["Bi", "6a", 0, 0, 0], ["Sc", "6a", 0, 0, 0.2148], ["O", "18b", 0.1013, 0.359, 0.2772]], "relaxed_in": "r²SCAN", "starting_structure": "a calculated one from the Materials Project", "slab": {"atoms": 60, "thickness_A": 17.3, "surface_cell": {"a": 5.84, "b": 8.2, "gamma": 88.8}}}, "values": {"surface_energy_J_per_m2": 1.2, "ionisation_energy_eV": 6.61, "electron_affinity_eV": 3.01, "ionisation_energy_hse06_eV": 7.12, "electron_affinity_hse06_eV": 2.84, "gap_at_face_eV": 2.94, "filled_surface_states_above_valence_top_eV": 0.48, "empty_surface_states_below_conduction_bottom_eV": 0.18, "tensile_surface_stress_averaged_over_directions_N_per_m": 1.0, "outer_atoms_move_out_from_slab_middle_A": {"O": -0.5}}, "ground_state": {"method": "r²SCAN", "program": "dft", "energy_above_hull_meV_per_atom": 27, "magnetic_order": "none"}, "notes_on_the_results": {"notes": ["The values leave out spin–orbit coupling, which takes the crystal's gap from 3.60 to 3.14 eV, and can move both band edges.", "Another cut of this face, which the learned potential puts about as low or lower, wasn't calculated to the end or failed a check.", "The remaining notes are on the crystal's structure and ground state.", "Without spin–orbit coupling, a wide gap in r²SCAN of an oxide of Bi is typically within about 10% of the measured edge of absorption."]}, "run_times": {"this_property": ["The learned potential PET-OMat, first guess at the structure, which DFT may not use (10 atoms): 10 s on 4 vCPUs (AMD EPYC).", "The learned potential PET-OMat, screening and relaxations of candidate slabs, 5 runs (at most 128 atoms): from 58 s (1 face) to 7.4 min (14 faces) on 16 vCPUs (AMD EPYC), summing to 14 min.", "r²SCAN single point (50 atoms, 16 k-points, cell with vacuum): 97 s on 16 vCPUs (AMD EPYC).", "r²SCAN single point, 5 runs: from 9 s (10 atoms, 96 k-points) to 56 s (40 atoms, 12 k-points, cell with vacuum) on 4 vCPUs, summing to 1.9 min.", "r²SCAN single point (70 atoms, 8 k-points, cell with vacuum): 46 s on 16 vCPUs (Intel Xeon).", "r²SCAN single point, 13 runs: from 17 s (40 atoms, 12 k-points, cell with vacuum) to 4.4 min (80 atoms, 60 k-points, cell with vacuum) on 16 vCPUs (AMD EPYC), summing to 14 min.", "r²SCAN single point, 2 runs: 10 s (10 atoms, 80 k-points) and 23 s (40 atoms, 6 k-points, cell with vacuum) on 4 vCPUs (AMD EPYC).", "r²SCAN relaxation in a fixed cell (40 atoms, 6 k-points, cell with vacuum, 10 steps): 3.4 min on 4 vCPUs (Intel Xeon Platinum 8259CL).", "r²SCAN relaxation in a fixed cell (70 atoms, 6 k-points, cell with vacuum, 7 steps): 50 s on 16 vCPUs (AMD EPYC).", "r²SCAN relaxation in a fixed cell, 3 runs (6 k-points, cell with vacuum): from 19 s (40 atoms, 7 steps) to 2.4 min (110 atoms, 8 steps) on 16 vCPUs (AMD EPYC), summing to 3.2 min.", "r²SCAN single point with band energies, 2 runs (cell with vacuum): 1.7 min (60 atoms, 12 k-points, bands at 29 k-points) and 3.1 min (110 atoms, 8 k-points, bands at 18 k-points) on 16 vCPUs (AMD EPYC).", "r²SCAN single point with band energies, 2 runs (10 atoms, bands at 1 k-point): 6 s (50 k-points) and 6 s (4×4×4 k-mesh) on 4 vCPUs (AMD EPYC).", "HSE06 single point with band energies (10 atoms, 50 k-points, bands at 4 k-points): 17 s on 16 vCPUs (AMD EPYC).", "HSE06 single point, 2 runs (cell with vacuum): 63 s (40 atoms, 6 k-points) and 1.9 min (70 atoms, 3 k-points) on 16 vCPUs (AMD EPYC).", "Together these used 12 vCPU-hours.", "These runs were for 6 cuts of its faces together."]}}